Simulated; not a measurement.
{"formula": "YBiO3", "space_group": "R-3", "property": "refractive index and optical absorption", "method": {"name": "r²SCAN by independent particles, moved to HSE06's gap, without excitons, local fields, phonons or spin–orbit coupling", "program": "dft", "known_error": "In our tests on 54 crystals with direct gaps over 1.2 eV, it missed the refractive index measured below the gap by 3% on average, while Abbe numbers were about a quarter too high, and absorption near the edge was often only half the measured."}, "notes": ["If p, d or f levels of Bi form a band edge, spin–orbit coupling mixes them, which can shrink the spread between polarisations.", "The onsets share the error of HSE06's gap. In our tests on 56 compounds of Tl, Pb or Bi, HSE06 without spin–orbit coupling missed the measured gap by 0.5 eV on average, and was usually too wide.", "Coordinates of k are in the reciprocal axes of the conventional cell.", "The remaining notes are on the crystal's structure and ground state.", "With spin–orbit coupling a gap in r²SCAN is usually too narrow, so it needn't be nearer the real one than the gap without."], "caution": "Some of these results are doubtful; see the notes after them.", "structure": {"cell": {"a": 6.026, "c": 14.748}, "sites": [["Y", "6c", 0, 0, 0.1389], ["Bi", "6c", 0, 0, 0.3572], ["O", "18f", 0.0424, 0.2902, 0.7465]], "relaxed_in": "r²SCAN", "starting_structure": "a calculated one from the Alexandria database"}, "values": {"refractive_index_at_long_wavelengths": 2.19, "electronic_permittivity": 4.78, "refractive_index_at_589_nm": 2.26, "refractive_index_at_589_nm_by_polarisation": {"across c": 2.27, "along c": 2.23}, "birefringence_at_long_wavelengths": 0.034, "birefringence_at_589_nm": 0.037, "abbe_number": 24, "onset_of_direct_absorption_at_1_per_μm_eV": 3.94, "onset_above_band_gap_eV": 0.09, "onset_of_direct_absorption_at_10_per_μm_eV": 4.72, "direct_absorption_at_589_nm_per_μm": 0, "efficiency_of_an_ideal_solar_cell_0.5_μm_thick_by_direct_absorption_percent": 0.1}, "ground_state": {"method": "r²SCAN", "program": "dft", "energy_above_hull_meV_per_atom": 79, "magnetic_order": "none"}, "notes_on_the_results": {"notes": ["Every transition is moved up by 0.72 eV, which makes the least direct gap 3.88 eV, as in HSE06. The band gap in HSE06 is 3.86 eV, and without phonons nothing is absorbed between the two.", "The transition across r²SCAN's least direct gap, at the zone-boundary point k = (0, 0, 1.5), is allowed: its Kane energy 2|p|²/m is 1.03 eV, as a mean over polarisations (0.00 across c and 3.1 along c). That is summed over the 2 transitions within about 0.03 eV of the lowest.", "Some polarisation reaches 1 per μm at 3.90 eV, and at 4.52 eV all of them do, a spread of 0.61 eV. By axis, it is first reached at 4.52 eV across c and 3.90 eV along c.", "Up to 11 eV, the mean ε₂, smoothed by 0.1 eV, has peaks of 8.4 at 6.4 eV and 7.3 at 8.0 eV.", "Spin–orbit coupling, which is left out, narrows the least direct gap by 0.23 eV, and may move the onsets by as much.", "The remaining notes are on the crystal's structure and ground state.", "Another structure of this formula, one built by analogy in space group C2/c, lies 28 meV per atom below the crystal.", "Without spin–orbit coupling, a wide gap in r²SCAN of an oxide of Bi is typically within about 10% of the measured edge of absorption."]}, "run_times": {"this_property": ["HSE06 single point with band energies (10 atoms, 3×3×3 k-mesh, bands at 4 k-points): 9 s on 16 vCPUs (AMD EPYC).", "r²SCAN single point with independent-particle optics (10 atoms, 5×5×5 k-mesh, 87 bands, k·p interpolation between the k-points): 37 s on 4 vCPUs (AMD EPYC).", "r²SCAN single point with independent-particle optics (10 atoms, 5×5×5 k-mesh, 1 k-point for the optics, 27 empty bands): 7 s on 4 vCPUs (AMD EPYC).", "Together these used 5.3 vCPU-minutes."]}}